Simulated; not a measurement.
{"reaction": "[TaO(OH)₃(H₂O)₂] + C₃H₇NO₂ ⇌ [Ta(C₃H₇NO₂)(OH)₅] + H₂O", "what": "Exchange of hydroxide, oxide or water for C₃H₇NO₂, to give Ta(V) with 1 × β-alaninate, at a net charge of 0", "ligand": {"name": "β-alaninate", "as_a_neutral_molecule": "C₃H₇NO₂", "SMILES_without_its_movable_protons,_and_with_its_donors_numbered": "[NH2:1]CCC([O-:2])=[O:3]"}, "about": "An equilibrium in water at 25 °C and infinite dilution, of the sort that decides what wet etches, cleans and polishes dissolve and keep in solution. A complex here has one central atom, and is given in its lowest form found, with whatever number of bound waters that has. Ions and ligands are crossed to fill series, so many of these species would really precipitate, polymerise or react further, or form too slowly to be seen, and none of that is considered.", "series": ["Exchange of hydroxide, oxide or water for C₃H₇NO₂, to give M(V) with 1 × β-alaninate, at a net charge of 0", "Exchange of hydroxide, oxide or water for L, with a charge of 0, to give Ta(V) with 1 × L, at a net charge of 0", "Exchange of hydroxide, oxide or water for C₃H₇NO₂, to give Ta(V) with n × β-alaninate, at a net charge of 0", "Exchange of hydroxide, oxide or water for C₃H₇NO₂, to give Ta(V) with 1 × β-alaninate, at a net charge of q"], "method": {"solvent": "There are two models of the water, both inside a continuum. The fuller one gives each solute 12 explicit outer waters, beyond any that are bound to its centre. The other has no outer waters. The continuum has no hydrogen bonds, and hydrates small or highly charged ions too weakly, so without outer waters a reaction that neutralises charge is often too favourable by many powers of ten.", "structures": "The learned potential OrbMol-v2, with a cheap continuum and corrections from DFT, searched the number of bound waters, the donors, the protons' places, the shape and the conformation. The lowest forms were then relaxed in B3LYP-D4 by PySCF, in C-PCM water with SMD's radii, with def2-SVP on H to F, def2-TZVP on heavier atoms (less the main groups' f functions), and diffuse functions on N, chalcogens and halogens. They were ranked by their free energy in ωB97M-V, the main method, less 8 kJ/mol for each bound water, which is our estimate of its gain from outer waters. The lowest was given outer waters, as were any close second and any likely form with one or two more bound waters, which may last only among outer ones. The lowest of those was then taken, by that method and the potential's vibrations, or by DFT's own where those were in doubt. It's used in every method. The model with no outer waters uses the form from which that cluster was begun, which needn't be its own lowest. Except under its clusters, a species is described below as it is with no outer waters.", "outer_waters": "The learned potential searched about 250 arrangements of the outer waters on that form, and B3LYP-D4 relaxed the whole of the likeliest cluster in which the solute keeps its protons and ligands. Its vibrations are from one-sided differences of DFT's forces, less the potential's estimate of their anharmonic error. A solute X has the chemical potential of X(H₂O)₁₂, less that of (H₂O)₁₂ at a twelfth of the liquid's concentration. One minimum so stands for the liquid's many arrangements. Bound waters may come off as it relaxes, which leaves more than 12 outer ones, and those further ones are subtracted at water's own chemical potential. The solute's conformation isn't searched again among the waters, so it may keep an inner hydrogen bond that they would really open. A free ligand, or an ion with only water's ligands, usually has the mean of two or three independent searches. Any CCSD(T) value with outer waters is ωB97M-V's, plus what CCSD(T) changes in the reaction without them, in which each proton is for this counted as H₃O⁺ less H₂O. There is none if a species has another form among the waters.", "free_energies": "All methods share the terms for nuclear motion: a rigid rotor with B3LYP-D4's unscaled harmonic vibrations, from differences of its forces, with Grimme's free-rotor entropy for modes under about 100 cm⁻¹. Small imaginary wavenumbers, which waters' nearly free turns often give, count as real. The terms include the spin's multiplicity and the symmetry number, which for a complex and its clusters is that of its donors on the nearest ideal polyhedron, halved if it's chiral and its ligand isn't. A linear complex has the whole molecule's, if that is larger. Other forms, conformers and orbital degeneracy aren't counted. Solutes are at 1 mol/L, and water is the pure liquid.", "stand_ins": "So it searched again, with a closed-shell element standing in for the centre, for the outer waters of [TaO(OH)₃(H₂O)₂], and for the outer waters of [Ta(C₃H₇NO₂)(OH)₅]. DFT relaxed both results with the real element, and the second was taken if it was clearly lower or a new form.", "energies": "Final energies are single points by PySCF, in the def2-TZVPD basis with density fitting, in SMD's continuum of water at 25 °C, with SMD18's radii for Br and I and at least 2 Å for each metal. Elements past Kr have def2's scalar-relativistic core potentials, and there is no other relativity, no spin–orbit coupling and no counterpoise correction. The second continuum is C-PCM, with 1.2 times the van der Waals radii (1.32 Å for H, and at least 2.4 Å for metals) and no surface tensions. The values in a vacuum are on the same structures. There most ions with two or more negative charges don't bind their last electrons, which only the basis holds in. CCSD(T) is a composite estimate of its basis limit in a vacuum, with ωB97M-V's solvation energy added: Hartree–Fock in quadruple zeta, MP2's correlation extrapolated from triple and quadruple zeta (both by PySCF), and Psi4's DLPNO-CCSD(T) less its local MP2 in triple zeta, with its normal cut-offs, but for a tight one on pairs and looser ones on triples. The bases are jun-cc-pV(n+d)Z for H, B to F and Al to Cl, cc-pwCVnZ for the d block, and aug-cc-pwCVnZ less its highest diffuse shell for the heavier p block, with core potentials from Cu on. The d block's outer cores and the heavier p block's d shells are correlated, and other cores are frozen. On 14 small reactions of ours, the local approximation was 0.014 eV (0.6% of their mean size) from canonical CCSD(T) on average, and at most 0.04 eV (3%), and bound every complex a little too weakly. The local approximation can err more for a metal's oxo ions than for other species. On seven such reactions it was within 0.04 eV of canonical CCSD(T) for four, and off by 1.0, 2.2 and 2.3 powers of ten for the rest, the last being for HMnO₄'s pKa with no outer waters, which it puts at −2.0 against the canonical −4.3 (about 50% off).", "water": "With outer waters, a water molecule's chemical potential is the step from (H₂O)₁₂ to (H₂O)₁₃, by the means of about 16 searches of each. Without them, it's that of one molecule in the continuum, at 55.34 mol/L.", "properties": "Charges, spins and Wiberg's bond orders are of ωB97M-V's orbitals in SMD, in intrinsic atomic orbitals that are built on the free atoms' Hartree–Fock orbitals. The frontier levels are that calculation's too, where the lowest empty one is often a diffuse state, and the dipole is about the centre of mass.", "tests": "Of 464 species that were searched again with twice the starts, 13 came out over 14 kJ/mol lower with outer waters, which is 2.5 powers of ten in a constant, and 13 as much higher. The largest fall was 25 kJ/mol. Of 925 searches of outer waters on ions that had several, 1 ended over 25 kJ/mol above their middle one, or the lower of two. Such a stray is left out, but wouldn't be noticed in a complex with a ligand, which nearly always has only one. In 189 reactions with no outer waters, ωB97M-V/def2-QZVPPD was 2.9 kJ/mol from the main method on average (4.2% of their free energies' mean size). In 189 reactions with no outer waters, ωB97M-V by Psi4 was 0.9 kJ/mol from the main method on average (1.3% of their free energies' mean size).", "runs": "The runs below include those on rival forms, whose warnings needn't apply to the forms that are used."}, "results": [{"model": "with 12 outer waters", "equation": "[TaO(OH)₃(H₂O)₂] + C₃H₇NO₂ ⇌ [Ta(C₃H₇NO₂)(OH)₅] + H₂O", "known_error": "We found too few measured constants of this sort to check it. As a rough guide, this is the check of our binding constants. Against 553 binding constants that were measured, or follow from measured constants, ωB97M-V's values with 12 outer waters were 2.5 powers of ten off on average (50% of their mean size), with a mean error of +1.8.", "scatter": "Independent searches of one solute's outer waters scatter by about 6 kJ/mol, which here is a standard deviation of about 1.4 in the value.", "log₁₀ K of exchange": {"ωB97M-V": 1.4, "PBE0-D3(BJ)": 2.3, "r²SCAN-D4": 2.0}}, {"model": "with no outer waters", "equation": "[TaO(OH)₃(H₂O)₂] + C₃H₇NO₂ ⇌ [Ta(C₃H₇NO₂)(OH)₅] + H₂O", "known_error": "We found too few measured constants of this sort to check it. As a rough guide, this is the check of our binding constants. Against 553 binding constants that were measured, or follow from measured constants, ωB97M-V's values with no outer waters were 9.3 powers of ten off on average (185% of their mean size), with a mean error of +9.3.", "log₁₀ K of exchange": {"ωB97M-V": 4.8, "PBE0-D3(BJ)": 4.2, "r²SCAN-D4": 4.5, "LC-ωPBE-D3(BJ)": 5.1}, "in_another_continuum": {"ωB97M-V in C-PCM": 9.1}}], "free_energy's_parts_kJ_per_mol": {"ωB97M-V energy in a vacuum": -219.2, "ωB97M-V SMD solvation": 167.0, "B3LYP-D4 nuclear motion, with spin and symmetry": 24.9, "total with no outer waters": -27.3, "ωB97M-V change to the model with outer waters": 19.3, "total with 12 outer waters": -8.0}, "species": [{"species": "[TaO(OH)₃(H₂O)₂]", "spin": "singlet", "coordination_number": 6, "shape": "distorted octahedral", "opposite_each_other": ["H₂O and O", "H₂O and OH", "OH and OH"], "bonds_to_the_centre": [{"donor": "O", "B3LYP-D4_lengths_Å": [1.771], "ωB97M-V_bond_orders": [1.7]}, {"donor": "OH", "B3LYP-D4_lengths_Å": [1.96, 1.98, 1.981], "ωB97M-V_bond_orders": [0.83, 0.78, 0.77]}, {"donor": "H₂O", "B3LYP-D4_lengths_Å": [2.268, 2.445], "ωB97M-V_bond_orders": [0.3, 0.19]}], "ωB97M-V_charges_e": {"Ta": 1.89, "OH, on average": -0.46, "H₂O, on average": 0.16, "O": -0.81}, "most_positive_proton": {"on": "O", "ωB97M-V_charge_e": 0.441, "B3LYP-D4_bond_length_Å": 0.971}, "ωB97M-V_levels_eV": {"highest filled": -10.552, "lowest empty": 0.612}, "ωB97M-V_dipole_D": 18.75, "ωB97M-V_SMD_solvation_energy_kJ_per_mol": -246.6, "CCSD_T1_diagnostic": 0.0189, "B3LYP-D4_zero_point_energy_kJ_per_mol": 237.2, "symmetry_number": 1, "searched": {"relaxations by the learned potential": 264, "constitutions ranked by DFT": 14, "forms that DFT began to relax": 7}, "other_forms": [{"form": "[Ta(OH)₅(H₂O)]", "spin": "singlet", "shape": "octahedral", "donors": {"OH": 5, "H₂O": 1}, "free_energy_above_it_with_no_outer_waters_kJ_per_mol": {"ωB97M-V": -6.3, "PBE0-D3(BJ)": -4.6, "r²SCAN-D4": -7.1, "LC-ωPBE-D3(BJ)": -8.1}}, {"form": "[Ta(OH)₅]", "spin": "singlet", "shape": "trigonal bipyramidal", "donors": {"OH": 5}, "free_energy_above_it_with_no_outer_waters_kJ_per_mol": {"ωB97M-V": 4.1, "PBE0-D3(BJ)": -0.4, "r²SCAN-D4": 3.8, "LC-ωPBE-D3(BJ)": -0.5}}], "forms_compared_with_outer_waters": {"about": "Each is from its own search, and as DFT left it. Their free energies are by ωB97M-V and the learned potential's vibrations, and are unsure by about 10 kJ/mol. ", "forms": [{"form": "[TaO(OH)₃(H₂O)₂]", "spin": "singlet", "shape": "octahedral", "donors": {"OH": 3, "H₂O": 2, "O": 1}, "free_energy_kJ_per_mol": 0}, {"form": "[Ta(OH)₅(H₂O)]", "spin": "singlet", "shape": "octahedral", "donors": {"OH": 5, "H₂O": 1}, "free_energy_kJ_per_mol": 1}]}, "its_clusters_with_outer_waters": [{"hydrogen_bonds_given_to_the_outer_waters": 6, "hydrogen_bonds_taken_from_them": 4, "ωB97M-V_charge_on_them_e": 0.1, "B3LYP-D4_bonds_to_the_centre_Å": {"O": [1.796], "OH": [1.96, 1.962, 2.007], "H₂O": [2.196, 2.381]}, "ωB97M-V_chemical_potential_less_that_with_no_outer_waters_kJ_per_mol": -24.8}, {"hydrogen_bonds_given_to_the_outer_waters": 7, "hydrogen_bonds_taken_from_them": 6, "ωB97M-V_charge_on_them_e": 0.1, "B3LYP-D4_bonds_to_the_centre_Å": {"O": [1.787], "OH": [1.928, 1.988, 2.009], "H₂O": [2.242, 2.423]}, "ωB97M-V_chemical_potential_less_that_with_no_outer_waters_kJ_per_mol": -14.5}]}, {"species": "C₃H₇NO₂", "spin": "singlet", "the_ligands'_movable_protons_are_on": {"amine N": 1}, "most_positive_proton": {"on": "N", "ωB97M-V_charge_e": 0.381, "B3LYP-D4_bond_length_Å": 1.027}, "ωB97M-V_most_negative_donor's_charge_e": -0.76, "ωB97M-V_levels_eV": {"highest filled": -9.791, "lowest empty": 1.087}, "ωB97M-V_dipole_D": 16.39, "ωB97M-V_SMD_solvation_energy_kJ_per_mol": -177.6, "CCSD_T1_diagnostic": 0.0147, "B3LYP-D4_zero_point_energy_kJ_per_mol": 287.7, "symmetry_number": 1, "searched": {"relaxations by the learned potential": 352, "constitutions ranked by DFT": 4, "forms that DFT began to relax": 11}, "its_clusters_with_outer_waters": [{"hydrogen_bonds_given_to_the_outer_waters": 2, "hydrogen_bonds_taken_from_them": 5, "ωB97M-V_charge_on_them_e": -0.2, "ωB97M-V_chemical_potential_less_that_with_no_outer_waters_kJ_per_mol": -11.3}, {"hydrogen_bonds_given_to_the_outer_waters": 1, "hydrogen_bonds_taken_from_them": 4, "ωB97M-V_charge_on_them_e": -0.18, "ωB97M-V_chemical_potential_less_that_with_no_outer_waters_kJ_per_mol": -4.4}, {"hydrogen_bonds_given_to_the_outer_waters": 2, "hydrogen_bonds_taken_from_them": 5, "ωB97M-V_charge_on_them_e": -0.21, "ωB97M-V_chemical_potential_less_that_with_no_outer_waters_kJ_per_mol": -8.9}]}, {"species": "[Ta(C₃H₇NO₂)(OH)₅]", "spin": "singlet", "coordination_number": 6, "shape": "octahedral", "opposite_each_other": ["OH and OH", "OH and OH", "OH and carboxyl O of C₃H₇NO₂"], "bonds_to_the_centre": [{"donor": "carboxyl O of C₃H₇NO₂", "B3LYP-D4_lengths_Å": [2.15], "ωB97M-V_bond_orders": [0.41]}, {"donor": "OH", "B3LYP-D4_lengths_Å": [1.954, 1.956, 1.963, 1.969, 2.049], "ωB97M-V_bond_orders": [0.86, 0.85, 0.85, 0.82, 0.64]}], "ωB97M-V_charges_e": {"Ta": 1.98, "C₃H₇NO₂": 0.27, "OH, on average": -0.45}, "the_ligands'_movable_protons_are_on": {"amine N": 1}, "most_positive_proton": {"on": "O", "ωB97M-V_charge_e": 0.409, "B3LYP-D4_bond_length_Å": 0.969}, "ωB97M-V_levels_eV": {"highest filled": -10.261, "lowest empty": 0.763}, "ωB97M-V_dipole_D": 20.53, "ωB97M-V_SMD_solvation_energy_kJ_per_mol": -226.5, "CCSD_T1_diagnostic": 0.0173, "B3LYP-D4_zero_point_energy_kJ_per_mol": 462.7, "symmetry_number": 4, "searched": {"relaxations by the learned potential": 220, "constitutions ranked by DFT": 32, "forms that DFT began to relax": 9}, "other_forms": [{"form": "[Ta(C₃H₆NO₂)(OH)₄]", "spin": "singlet", "shape": "octahedral", "donors": {"amine N of C₃H₆NO₂": 1, "carboxyl O of C₃H₆NO₂": 1, "OH": 4}, "free_energy_above_it_with_no_outer_waters_kJ_per_mol": {"ωB97M-V": -9.6, "PBE0-D3(BJ)": -11.4, "r²SCAN-D4": -3.9, "LC-ωPBE-D3(BJ)": -14.6}}, {"form": "[TaO(C₃H₇NO₂)(OH)₃(H₂O)]", "spin": "singlet", "shape": "octahedral", "donors": {"carboxyl O of C₃H₇NO₂": 1, "O": 1, "OH": 3, "H₂O": 1}, "the_ligands'_movable_protons_are_on": {"amine N": 1}, "free_energy_above_it_with_no_outer_waters_kJ_per_mol": {"ωB97M-V": 5.1, "PBE0-D3(BJ)": 2.7, "r²SCAN-D4": 5.2, "LC-ωPBE-D3(BJ)": 6.6}}], "B3LYP-D4_harmonic_wavenumbers_cm⁻¹": "31 56 67 70 109 126 148 167 185 204 217 222 233 245 266 286 290 314 320 336 400 416 439 466 500 506 536 555 572 593 614 623 668 735 808 831 865 872 962 973 1058 1101 1129 1250 1322 1350 1400 1413 1421 1458 1513 1588 1619 1630 3008 3051 3100 3135 3162 3445 3502 3584 3809 3811 3828 3842", "B3LYP-D4_atoms_Å": "Ta 0.000 0.000 0.000; N 0.652 -3.845 0.835; C 0.204 -3.707 2.255; C -1.272 -3.341 2.405; C -1.610 -1.939 1.931; O -1.154 -1.648 0.757; O -2.268 -1.150 2.626; H 1.580 -4.284 0.800; H 0.731 -2.933 0.315; H 0.855 -2.957 2.724; H 0.387 -4.675 2.739; H -1.546 -3.447 3.464; H -1.892 -4.052 1.831; O 0.968 1.574 -0.636; O -1.056 -0.121 -1.641; O 1.124 -1.538 -0.752; O -1.276 1.042 1.068; O 1.256 -0.225 1.499; H 0.017 -4.451 0.301; H 0.691 2.021 -1.450; H -0.938 -0.634 -2.452; H 0.876 -1.863 -1.629; H -1.847 0.538 1.684; H 1.996 -0.848 1.490", "forms_compared_with_outer_waters": {"about": "Each is from its own search, and as DFT left it. Their free energies are by ωB97M-V and the learned potential's vibrations, and are unsure by about 10 kJ/mol. ", "forms": [{"form": "[Ta(C₃H₇NO₂)(OH)₅]", "spin": "singlet", "shape": "octahedral", "donors": {"carboxyl O of C₃H₇NO₂": 1, "OH": 5}, "the_ligands'_movable_protons_are_on": {"amine N": 1}, "free_energy_kJ_per_mol": 0}, {"form": "[Ta(C₃H₆NO₂)(OH)₄]", "spin": "singlet", "shape": "octahedral", "donors": {"amine N of C₃H₆NO₂": 1, "carboxyl O of C₃H₆NO₂": 1, "OH": 4}, "free_energy_kJ_per_mol": 22}]}, "its_clusters_with_outer_waters": [{"hydrogen_bonds_given_to_the_outer_waters": 4, "hydrogen_bonds_taken_from_them": 6, "ωB97M-V_charge_on_them_e": -0.1, "B3LYP-D4_bonds_to_the_centre_Å": {"carboxyl O of C₃H₇NO₂": [2.16], "OH": [1.922, 1.935, 1.97, 2.009, 2.059]}, "ωB97M-V_chemical_potential_less_that_with_no_outer_waters_kJ_per_mol": -17.5}], "the_first_cluster's_B3LYP-D4_atoms_Å": "Ta 0.000 0.000 0.000; N -2.075 -3.558 -0.386; C -1.492 -4.093 0.878; C -1.965 -3.302 2.089; C -1.623 -1.824 2.029; O -0.513 -1.517 1.449; O -2.406 -0.979 2.503; H -1.773 -2.576 -0.581; H -3.121 -3.542 -0.375; H -0.401 -4.059 0.775; H -1.802 -5.143 0.967; H -1.471 -3.718 2.983; H -3.049 -3.407 2.240; O 0.201 1.414 -1.306; O -1.417 -0.864 -1.132; O 1.171 -1.481 -0.821; O -1.313 1.032 1.046; O 1.599 0.550 0.913; H -1.784 -4.124 -1.191; H -0.465 1.559 -2.032; H -1.310 -1.278 -2.017; H 0.691 -2.262 -1.132; H -1.814 0.533 1.730; H 2.557 0.571 0.679; O -4.373 -1.924 -3.132; H -4.556 -2.407 -2.297; H -3.422 -2.078 -3.319; O -3.123 2.740 -0.169; H -3.500 2.107 -0.807; H -2.444 2.196 0.295; O 2.808 1.869 -2.155; H 3.357 1.508 -1.427; H 1.886 1.821 -1.811; O -0.170 -0.169 -4.764; H 0.036 -0.109 -5.709; H 0.703 -0.281 -4.292; O -3.680 0.402 -1.721; H -4.087 -0.281 -2.301; H -2.833 -0.038 -1.433; O 2.087 -0.565 -3.338; H 2.449 0.310 -3.068; H 1.754 -0.932 -2.487; O -1.585 -2.133 -3.569; H -1.095 -1.493 -4.145; H -1.145 -2.987 -3.689; O -1.593 1.724 -3.304; H -2.391 1.300 -2.928; H -1.191 1.060 -3.909; O -4.727 -0.645 0.724; H -4.391 -0.155 -0.059; H -3.969 -0.698 1.337; O 3.776 -2.048 -0.497; H 2.800 -1.888 -0.618; H 4.090 -2.356 -1.361; O 4.154 0.577 -0.031; H 4.933 0.791 0.503; H 4.192 -0.399 -0.213; O -4.826 -3.036 -0.567; H -5.577 -3.586 -0.300; H -4.878 -2.205 -0.024"}], "run_times": ["a search by a learned potential (OrbMol-v2, with a cheap continuum), with single points by B3LYP-D4 in C-PCM water in PySCF, 3 runs (3 to 14 atoms): 18 to 108 s each on 8 vCPUs (AMD EPYC, Intel Xeon).", "relaxation of the likeliest forms by B3LYP-D4 in C-PCM water, in PySCF, 2 runs (14 to 24 atoms): 387 to 986 s each on 8 vCPUs (AMD EPYC).", "a search by a learned potential (OrbMol-v2, with a cheap continuum), with single points and forces by B3LYP-D4 in C-PCM water in PySCF, 2 runs (13 to 20 atoms): 146 to 181 s each on 8 vCPUs (AMD EPYC).", "relaxation of the likeliest forms by B3LYP-D4 in C-PCM water, in PySCF, 4 runs (3 to 13 atoms): 17 to 253 s each on 4 vCPUs (AMD EPYC, Intel Xeon).", "vibrations by B3LYP-D4 in C-PCM water, in PySCF, 3 runs (3 to 13 atoms): 5 to 230 s each on 4 vCPUs (AMD EPYC, Intel Xeon).", "def2-TZVPD single points in PySCF, in four functionals in SMD water, and in ωB97M-V also in C-PCM and a vacuum, 11 runs (3 to 24 atoms): 11 to 1,081 s each on 4 vCPUs (AMD EPYC, Intel Xeon).", "vibrations by B3LYP-D4 in C-PCM water, in PySCF, 5 runs (14 to 24 atoms): 143 to 817 s each on 16 vCPUs (AMD EPYC, Intel Xeon).", "a search for forms with more bound waters by a learned potential (OrbMol-v2, with a cheap continuum), with single points by B3LYP-D4 in C-PCM water in PySCF, 2 runs (17 to 27 atoms): 41 to 81 s each on 8 vCPUs (AMD EPYC, Intel Xeon).", "a search of outer waters by a learned potential (OrbMol-v2, with a cheap continuum), 9 runs (49 to 60 atoms): 566 to 1,678 s each on 32 vCPUs (AMD EPYC, Intel Xeon).", "relaxation with outer waters by B3LYP-D4 in C-PCM water, in PySCF, 15 runs (49 to 60 atoms): 409 to 3,310 s each on 16 vCPUs (AMD EPYC, Intel Xeon).", "a search of outer waters by a learned potential (OrbMol-v2, with a cheap continuum), with a closed-shell stand-in for the centre, 6 runs (50 to 60 atoms): 758 to 2,345 s each on 32 vCPUs (AMD EPYC, Intel Xeon).", "def2-TZVPD single points in PySCF, in three functionals in SMD water, 7 runs (49 to 50 atoms): 658 to 1,145 s each on 16 vCPUs (AMD EPYC, Intel Xeon).", "vibrations with outer waters by B3LYP-D4 in C-PCM water, in PySCF, 10 runs (49 to 60 atoms): 1,331 to 3,832 s each on 32 vCPUs (AMD EPYC, Intel Xeon).", "a search by a learned potential (OrbMol-v2, with a cheap continuum), with single points and forces by B3LYP-D4 in C-PCM water in PySCF (27 atoms): 739 s on 16 vCPUs (Intel Xeon).", "def2-TZVPD single points in PySCF, in three functionals in SMD water, 2 runs (57 to 60 atoms): 944 to 1,167 s each on 32 vCPUs (AMD EPYC)."]}